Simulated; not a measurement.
{"formula": "SrFe12O19", "space_group": "P6_3/mmc", "property": "surface energy and band edges", "of": {"face": "(0 0 0 1)", "terminations": ["Fe, with 4 O at 0.91 Å beneath it as cut", "SrFeO3, with Fe at 1.36 Å beneath it as cut"]}, "method": {"name": "r²SCAN+U (U = 2.5 eV on Fe) on a slab", "program": "dft"}, "notes": ["The cut breaks 13.3 Fe–O (2.06 to 2.26 Å) and 9.9 Sr–O (2.81 Å) bonds per nm², for the two new faces together.", "The slab's two sides differ, so its energy and stress are their means, and any pair of numbers is in the order of the terminations.", "With a U, the d or f electrons at a face may have several states, and no other was sought.", "The slab is bare and stoichiometric. A learned potential (PET-OMat) chose its cut.", "The remaining notes are on the crystal's structure and ground state.", "In our tests on oxides, the gap in r²SCAN with a U missed measured ones by 0.5 eV on average, and was about as often too wide as too narrow.", "r²SCAN+U can choose the wrong magnetic order, or give one to a crystal that really has none."], "caution": "Some of these results are doubtful; see the notes after them.", "structure": {"cell": {"a": 5.901, "c": 23.041}, "sites": [["Sr", "2c", "1/3", "2/3", 0.25], ["Fe", "2a", 0, 0, 0], ["Fe", "2b", 0, 0, 0.25], ["Fe", "4f", "1/3", "2/3", 0.5272], ["Fe", "4f", "1/3", "2/3", 0.6909], ["Fe", "12k", 0.1688, 0.3376, 0.1092], ["O", "4e", 0, 0, 0.1521], ["O", "4f", "1/3", "2/3", 0.0553], ["O", "6h", 0.8181, 0.6362, 0.25], ["O", "12k", 0.1569, 0.3138, 0.5526], ["O", "12k", 0.4957, 0.9914, 0.1514]], "relaxed_in": "r²SCAN+U (U = 2.5 eV on Fe)", "starting_structure": "a measured one from the Crystallography Open Database", "slab": {"atoms": 128, "thickness_A": 46.1, "surface_cell": {"a": 5.9, "b": 5.9, "gamma": 120.0}}}, "values": {"mean_surface_energy_J_per_m2": null, "ionisation_energy_eV": null, "electron_affinity_eV": null}, "ground_state": {"method": "r²SCAN+U", "program": "dft", "energy_above_hull_meV_per_atom": 1, "magnetic_order": "ferrimagnetic"}, "notes_on_the_results": {"notes": ["As cut, the slab has an electric field inside, from a polar cut or from charge that passes between its sides, and it wasn't relaxed. Another termination of this face needn't have one. Such a field tilts a slab's levels, and makes its energy depend on its thickness. So its figures are unreliable, and none is given as a value."], "on_the_method": {"known_error": "None applies, since it gives no value."}}, "run_times": {"this_property": ["The learned potential PET-OMat, first guess at the structure, which DFT may not use (64 atoms): 18 s on 4 vCPUs (AMD EPYC).", "The learned potential PET-OMat, screening and relaxations of candidate slabs, 4 runs: from 13 s (at most 96 atoms) to 20 min (at most 200 atoms, 4 faces) on 16 vCPUs, summing to 27 min.", "r²SCAN+U single point, 4 runs (spin-polarised): from 23 s (64 atoms, 32 k-points) to 17 min (128 atoms, 100 k-points, cell with vacuum) on 16 vCPUs (AMD EPYC), summing to 36 min.", "r²SCAN+U single point (256 atoms, 30 k-points, spin-polarised, cell with vacuum): 15 min on 32 vCPUs (Intel Xeon).", "r²SCAN+U single point, 2 runs (64 atoms, spin-polarised): 5 s (300 k-points) and 14 s (390 k-points) on one H100 GPU.", "r²SCAN+U relaxation in a fixed cell (192 atoms, 3 k-points, spin-polarised, cell with vacuum, 10 steps): 4.2 min on 16 vCPUs (AMD EPYC).", "r²SCAN+U relaxation in a fixed cell, 2 runs (14 k-points, spin-polarised, cell with vacuum, 6 steps): 7.6 min (192 atoms) and 16 min (256 atoms) on 32 vCPUs (AMD EPYC).", "r²SCAN+U single point with band energies (64 atoms, 16 k-points, bands at 1 k-point, spin-polarised): 16 s on 16 vCPUs (AMD EPYC).", "HSE06 single point (64 atoms, 9 k-points, spin-polarised): 39 s on 32 vCPUs (AMD EPYC).", "Together these used 39 vCPU-hours and 19 s of an H100.", "These runs were for 2 cuts of its faces together."]}}